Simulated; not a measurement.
{"formula": "Cu2CdSnSe4", "space_group": "I-42m", "property": "relaxed structure and ground state", "method": {"name": "rev-vdW-DF2", "program": "VASP 6.6.1", "in_general": "The crystal is relaxed with density functional theory in VASP, a plane-wave PAW code, using rev-vdW-DF2, a nonlocal van der Waals functional, with spin. DFT starts from a learned potential's guess (PET-MAD or PET-OMat) where that lies near the starting structure, and from the starting structure too where the guess goes far. A few collinear magnetic orders are tried wherever a moment survives, and the relaxation keeps the starting symmetry unless such an order lowers it. All this is at 0 K, for perfectly ordered crystals, without zero-point energy, spin–orbit coupling or a Hubbard U. VASP gives the energies, forces and stresses, and our own optimiser moves the atoms and the cell, with the stress corrected for the finite cutoff."}, "structure": {"cell": {"a": 5.878, "c": 11.53}, "sites": [["Cu", "4d", 0, 0.5, 0.25], ["Cd", "2a", 0, 0, 0], ["Sn", "2b", 0, 0, 0.5], ["Se", "8i", 0.2458, 0.2458, 0.3586]], "relaxed_in": "rev-vdW-DF2", "starting_structure": "a measured one from the Crystallography Open Database", "before_relaxation": {"space_group": "I-42m", "cell": {"a": 5.834, "c": 11.404}, "sites": [["Cu", "4d", 0, 0.5, 0.25], ["Cd", "2a", 0, 0, 0], ["Sn", "2b", 0, 0, 0.5], ["Se", "8i", 0.2379, 0.2379, 0.3624]]}}, "values": {"volume_Å3_per_atom": 24.9, "density_g_per_cm3": 5.62, "formation_energy_eV_per_atom": -0.342, "band_gap_eV": 0.0, "magnetic_order": "none"}, "measured": ["Measured at an unlisted temperature: a = 5.834 Å and c = 11.404 Å (Olekseyuk et al., Journal of Alloys and Compounds 340, 141, 2002; COD 1531985). The relaxed volume is 2.6% larger. In the measured cell, the relaxed fractional coordinates put every atom within 0.08 Å of its measured place."], "notes_on_the_results": {"notes": ["Relaxed Cu₂CdSnSe₄: space group I-42m, 8 atoms in the primitive cell, 24.90 Å³ per atom, 5.62 g/cm³", "Neighbours: Cu has 4 Se at 2.43 Å [CuSe₄ tetrahedron, angles 105 to 118°]. Cd has 4 Se at 2.67 Å [CdSe₄ tetrahedron, angles 105 to 112°]. Sn has 4 Se at 2.61 Å [SnSe₄ tetrahedron, angles 103 to 113°]. Se has 2 Cu at 2.43 Å, 1 Sn at 2.61 Å and 1 Cd at 2.67 Å.", "Formation energy: −0.342 eV per atom, from fcc Cu (space group Fm-3m), hcp Cd (space group P6_3/mmc), grey Sn (space group Fd-3m) and trigonal Se (space group P3_121).", "Magnetism: no moments. No lower state came from starting with parallel spins.", "Band gap (rev-vdW-DF2): none, or under 0.05 eV, as the valence and conduction bands touch or nearly do. The density of states at the Fermi level, averaged over about 0.1 eV, is under 0.02 per eV per atom."]}, "run_times": {"this_calculation": ["VASP, rev-vdW-DF2 single point, 4 runs (8 atoms): from 37 s (3×3×3 k-mesh, spin-polarised, light settings) to 60 s (147 k-points, spin-polarised, light settings) on 16 vCPUs, summing to 3.3 min.", "The learned potential PET-OMat, finite-difference Hessian to precondition DFT's relaxation (8 atoms): 10 s on 4 vCPUs (AMD EPYC).", "VASP, rev-vdW-DF2 relaxation (8 atoms, 5×5×5 k-mesh, 3 steps): 1.9 min on 16 vCPUs (AMD EPYC).", "VASP, rev-vdW-DF2 single point with band energies (8 atoms, 245 k-points, bands at 256 k-points): 3.5 min on 16 vCPUs (AMD EPYC).", "Together these used 2.3 vCPU-hours."]}}